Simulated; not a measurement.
{"formula": "Li2CaCeS4", "space_group": "P2/m", "property": "spin–orbit splittings at the band edges", "method": {"name": "r²SCAN with spin–orbit coupling", "program": "dft", "known_error": "In our tests on 11 semiconductors with no atom heavier than tellurium, r²SCAN's split-off energies were typically 5% under the measured ones (in Carrier and Wei, arXiv:cond-mat/0403409), while its gaps are usually too narrow, and its spin splittings have had only one test against measurement (Sakano et al., arXiv:1205.3005)."}, "notes": ["The bands, and so the gap, were made self-consistent with spin–orbit coupling, with no atom moved.", "The crystal has an inversion, which with time reversal keeps every level twofold, so no band's spins are split.", "Coordinates of k are in the reciprocal axes of the conventional cell.", "The remaining notes are on the crystal's structure and ground state.", "r²SCAN leaves the 4f electron of trivalent Ce at the Fermi level, which can make an insulator a metal. A partly filled 4f shell has several states in r²SCAN, and a calculation can end in one that is up to 0.1 eV per atom above the lowest.", "The gap in r²SCAN is typically 20 to 30% too narrow, by our tests."], "caution": "The crystal's structure or ground state is in some doubt; see the notes after the results.", "values": {"r²SCAN_gap_without_the_coupling_eV": 1.18, "r²SCAN_gap_with_the_coupling_eV": 1.04, "valence_top_at": "near k = (0.12, 0.09, −0.18)", "conduction_bottom_at": "near k = (0.33, 0.5, −0.25)", "valence_spin_splitting_meV": 0, "valence_spin_splitting_coefficient_α_eV_Å": 0, "conduction_spin_splitting_meV": 0, "conduction_spin_splitting_coefficient_α_eV_Å": 0}, "structure": {"cell": {"a": 6.516, "b": 4.011, "c": 6.836, "beta": 109.68}, "sites": [["Li", "1a", 0, 0, 0], ["Li", "1f", 0, 0.5, 0.5], ["Ca", "1e", 0.5, 0.5, 0], ["Ce", "1g", 0.5, 0, 0.5], ["S", "2m", 0.2502, 0, 0.7406], ["S", "2n", 0.247, 0.5, 0.2591]], "relaxed_in": "r²SCAN", "starting_structure": "a calculated one from the Alexandria database"}, "ground_state": {"method": "r²SCAN", "program": "dft", "energy_above_hull_meV_per_atom": 32, "magnetic_order": "none"}, "notes_on_the_results": {"notes": ["Without the coupling, neither edge is a threefold level that lies clear of the other bands, so no split-off energy is given.", "The remaining notes are on the crystal's structure and ground state.", "Its Ce comes out tetravalent, with no moment, which is doubtful in a compound without N, O, F or Cl: in our tests Ce was trivalent in all 30 such compounds that had a gap and a measured structure, though most of their formulas ask for that. So the real crystal, if it exists, may have moments on Ce, and then a narrower gap or none, whatever the method's usual error."]}, "run_times": {"this_property": ["r²SCAN+SOC single point with band energies (8 atoms, 54 k-points, with a search for the band edges over many further k-points): 6 s on 16 vCPUs (AMD EPYC)."]}}